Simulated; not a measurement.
{"fragment": "CH3CHO", "formula": "C2H4O", "face": "Mo(110)", "about": "Part of a network of reactions for the thermal atomic layer deposition of Mo on itself. The slab was cut from the crystal at rev-vdW-DF2's lattice (a = 3.149 Å), and is 6.7 Å thick, with its lowest 50% of atoms held. In rev-vdW-DF2's tests of this slab with Cl, CO and an adatom, a finer k-mesh than the energies' moved an energy of adsorption by up to 0.03 eV (1.5%), a wider cell (where the site was the same) by 0.02 eV (0.8%), and more held layers by 0.02 eV (0.9%), where the percentages are of those energies' mean size. ", "method": "Plane-wave PAW DFT. rev-vdW-DF2 made the structures and vibrations, from starts that learned potentials proposed, and r²SCAN+rVV10, optB88-vdW and RPBE are single points on those structures. optB88-vdW is close kin to rev-vdW-DF2, so their agreement shows little, and RPBE has no dispersion, so it binds large fragments too weakly. A star marks what is adsorbed. Each fragment is alone in its cell on a clean face, where a film that grows is crowded and rough. Energies are electronic, with no zero-point energy unless they say so. The slab is Mo64, with its lowest 32 atoms held, in a cell of 1.12 nm² by 25 Å, with a dipole correction. Its k-mesh is 2×2 shifted for structures and 3×3 for energies, which are extrapolated from a Gaussian smearing of 0.2 eV. Each energy had a search for lower electronic states. rev-vdW-DF2's also tested for a magnet, and the other methods have spin only where it found one. Free molecules and solids were relaxed in rev-vdW-DF2 too, in cells and meshes of their own, and each method has one cutoff for them and the slab. Atoms count as bonded within 1.22 times the sum of their covalent radii plus 0.1 Å, and hollows of different stacking aren't told apart. Wavenumbers are with the slab held still, so by the reduced mass the stretch of a bond to one of its atoms is too low, by up to about half where that atom is much the lighter.", "search": "The learned potential PET-MAD relaxed 112 starts, which were made by docking it at random sites. It then tried 64 changes to the lowest. Another learned potential relaxed 144 more starts. DFT relaxed 5 of the proposed structures.", "known_errors": ["Against 9 binding energies of H, O and small molecules on Ru, Rh and Ir, derived from measurements, the mean absolute error was 0.33 eV (29% of the mean size) in rev-vdW-DF2, 0.49 (43%) in r²SCAN+rVV10, 0.33 (29%) in optB88-vdW and 0.29 (25%) in RPBE. In rev-vdW-DF2, all of them were too strong. RPBE's error is mostly that of NH₃ and two alkanes, which it binds too weakly or not at all. In rev-vdW-DF2, 7 differences between them of over 0.2 eV (0.61 on average) were 25% off, and 100% had the right sign. So rev-vdW-DF2 missed our pass mark (0.2 eV and 25%, with differences under 50% off and 85% right in sign). Trends between faces are barely tested. No measured case had a halogen, a precursor or a large ligand, or was on Mo or a compound.", "A random 75 early fragments were searched again, about three times as hard and from another seed. In rev-vdW-DF2 that found a state over 0.1 eV lower (3% of a mean formation energy) in 6 of them, by at most 0.8 eV. The larger ones among them had had about 50 to 65 starts on PET-MAD, where later ones have 112."], "adsorption_energy_eV": {"reaction": "CH3CHO(g) → CH3CHO*", "rev-vdW-DF2": -2.13, "r²SCAN+rVV10": -2.4, "optB88-vdW": -2.1, "RPBE": -1.13, "range": "1.27 eV, 65% of their mean size (0.30 eV without RPBE)", "signs": "agree"}, "formation_energy_eV": {"reaction": "2 CH4(g) + H2O(g) → CH3CHO* + 3 H2(g)", "rev-vdW-DF2": 0.42, "r²SCAN+rVV10": 0.47, "optB88-vdW": 0.39, "RPBE": 1.57, "range": "1.18 eV, 166% of their mean size (0.08 eV without RPBE)", "signs": "agree"}, "desorption": {"about": "Whole, by detailed balance with an ideal gas, assuming that every collision sticks with no barrier, on 15 sites a nm². It may react sooner. The adsorbate's atoms vibrate harmonically on a rigid slab, with imaginary modes and those under 50 cm⁻¹ raised to that, which understates the entropy of what is loosely bound.", "°C": [200, 300, 400], "rev-vdW-DF2_zero_point_change_on_adsorbing_eV": 0.01, "free_energy_of_adsorption_at_10_Pa_eV": {"rev-vdW-DF2": [-0.81, -0.54, -0.27], "r²SCAN+rVV10": [-1.08, -0.81, -0.54], "optB88-vdW": [-0.77, -0.5, -0.23], "RPBE": [0.19, 0.46, 0.73]}, "log10_rate_constant_per_s": {"rev-vdW-DF2": [-4.5, -0.7, 2.0], "r²SCAN+rVV10": [-7.5, -3.1, 0.0], "optB88-vdW": [-4.2, -0.4, 2.3], "RPBE": [6.1, 8.1, 9.5], "range": [13.6, 11.2, 9.5], "range_without_RPBE": [3.3, 2.7, 2.3]}}, "in_rev-vdW-DF2": {"bonded": "C to 3 Mo; H to 1 Mo; O to 2 Mo", "bonds_to_the_slab_Å": {"C5–Mo(s)": [2.32, 2.46, 2.54], "H6–Mo(s)": [1.98], "O7–Mo(s)": [2.08, 2.2]}, "own_bonds_Å": {"C1–H2": 1.1, "C1–H3": 1.1, "C1–H4": 1.1, "C1–C5": 1.52, "C5–H6": 1.17, "C5–O7": 1.44}, "bader_charge_e": -0.97, "bader_charges_e": {"C1": 0.03, "H2": 0.02, "H3": 0.02, "H4": 0.02, "C5": 0.04, "H6": -0.05, "O7": -1.05}, "work_function_eV": {"clean": 4.84, "with_it": 4.51}, "d_band_centre_of_the_bonded_atoms_when_clean_eV": -0.21, "largest_move_of_a_slab_atom_Å": 0.1, "wavenumbers_cm-1": "107 127 172 191 234 335 415 508 772 975 986 1058 1068 1341 1398 1418 1425 2194 2917 2992 3023", "poses_and_their_eV_above_it_on_the_structures_mesh": [["C to 3 Mo; H to 1 Mo; O to 2 Mo", 0.0], ["C to 1 Mo; H to 1 Mo (×2); C to 3 Mo; O to 2 Mo", 0.02], ["C to 2 Mo; H to 1 Mo; O to 2 Mo", 0.09], ["C to 2 Mo; H to 1 Mo; O to 2 Mo", 0.22]], "structure_Å": "C1 0.00 0.00 3.06; H2 0.40 -1.02 3.14; H3 0.84 0.70 3.10; H4 -0.65 0.19 3.93; C5 -0.79 0.17 1.77; H6 -1.73 -0.51 1.94; O7 -1.30 1.51 1.65; Mo(s) -1.92 -0.80 -0.01; Mo(s) 0.78 -0.68 0.07; Mo(s) -0.02 1.88 0.05; Mo(s) -2.80 1.89 0.09"}, "run_times": ["a search for a fragment's poses with the learned potential PET-MAD (71 atoms): 275 s on 16 vCPUs (AMD EPYC).", "relaxations with a learned potential, and not DFT (71 atoms): 17 s on one shared H100.", "rev-vdW-DF2 relaxation of a slab, 6 runs (64 to 71 atoms): 29 to 150 s each on 16 vCPUs (AMD EPYC).", "rev-vdW-DF2 single point on a slab, with a search for lower electronic states, 4 runs (64 to 71 atoms): 20 to 420 s each on 16 vCPUs (AMD EPYC).", "r²SCAN+rVV10 single point on a slab, with a search for lower electronic states, 2 runs (64 to 71 atoms): 166 to 212 s each on 16 vCPUs (AMD EPYC).", "optB88-vdW single point on a slab, with a search for lower electronic states, 2 runs (64 to 71 atoms): 41 to 59 s each on 16 vCPUs (AMD EPYC).", "RPBE single point on a slab, with a search for lower electronic states, 2 runs (64 to 71 atoms): 45 to 61 s each on 16 vCPUs (AMD EPYC).", "rev-vdW-DF2 force constants of an adsorbate by finite differences in the DFT code, 2 runs (71 atoms): 294 to 524 s each on 16 vCPUs (AMD EPYC)."]}